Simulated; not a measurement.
{"material": "amorphous SiO₂/largely crystalline HfO₂ with an oxide layer of 75% Nb and 25% Be", "family": "dipole layers between amorphous silica and largely crystalline hafnia", "design": {"dopant": "Nb", "codopant": "Be", "share": 25}, "added_cations_1e14_per_cm2": {"Be": 1.81, "Nb": 5.44}, "method": "Learned potentials made this structure. NEP89 quenched the two films, and PET-MAD relaxed them, and then, with every mass set to 25 u, melted the middle of the stack at 5000 K, held it at 3200 K for 4.5 ps, cooled it to 1400 K in 9 ps and then to 100 K, and relaxed it. r²SCAN at 500 eV (PAW, Γ point, dipole correction) then relaxed it for up to 12 steps, towards 0.12 eV/Å. Atoms tagged 0 stayed where the potentials put them, and those tagged 2 moved as one body. The undoped stacks' and crystalline oxides' values were calculated beforehand in the DFT code, with the same PAW files. A threshold shift is the vacuum step of a blank, which is the same stack with a layer of HfO₂, less this stack's.", "check_against_measurements": "This method missed its check: for six elements, differences between mean shifts were 0.32 V off, where 0.25 was allowed and predicting no change gives 0.44. That supports a large change's direction, and not its size. The other quantities are unchecked. No measured shift was compared for Be. No measured shift was compared for Nb.", "limits": "There is no silicon channel, gate metal or fixed charge, and the layer was put at the interface by hand. The potentials have no explicit long-range electrostatics. PET-MAD's energies favour large dipoles more than r²SCAN's do, so it probably exaggerates differences between layers. The slab's free faces can set its gap. The melt's height is fixed by an assumed volume for each oxide, which the added thickness mostly repeats.", "note": "This is one small glass. Its step scatters from glass to glass by 0.6 to 1.2 V, depending on the layer, so only the mean of many is a prediction. A state's shares are as the DFT code divides it among the atoms, and another division would give other shares.", "zero_of_the_shifts": "The blank only adds HfO₂ to HfO₂, which should shift nothing, yet its vacuum step lies 0.26 ± 0.05 V from that of the stack with no layer, for an unknown cause. So the zero of these shifts is unsure by about that much, and those from the blank were mostly more negative than the measured ones. This layer's mean shift is negative from the blank and positive from the stack with no layer, so the calculation doesn't show which way it moves a threshold.", "threshold_shift_of_all_cells_V": {"mean": -0.161, "standard_error": 0.064, "cells": 128, "mean_from_the_stack_with_no_layer": 0.104}, "r2SCAN": {"vacuum_step_hafnia_less_silica_eV": -1.281, "slab_gap_eV": 3.197, "highest_filled_state_shares": {"O": 0.93, "Si": 0.01, "Hf": 0.03, "Be": 0.02, "Nb": 0.0}, "lowest_empty_state_shares": {"O": 0.3, "Si": 0.0, "Hf": 0.04, "Be": 0.0, "Nb": 0.66}, "threshold_shift_V": -0.336, "largest_force_left_eV_per_angstrom": 0.076, "dopants": {"Be": {"effective_coordination_number": 2.92, "oxygen_bond_angstrom": 1.541, "share_of_its_oxygens_on_Si": 0.33, "share_of_its_oxygens_on_Hf": 0.5}, "Nb": {"effective_coordination_number": 4.91, "oxygen_bond_angstrom": 1.935, "share_of_its_oxygens_on_Si": 0.17, "share_of_its_oxygens_on_Hf": 0.76}}, "Si_O_Si_bridges": 44, "oxygens_on_one_Si": 8, "O_O_bonds": 0}, "structure_from_the_learned_potentials": {"cell_angstrom": [10.5, 10.5, 29.0], "elements": "O O O O Si O Si O O O O O Si O O Si Si Si O Si Si O O O Si O Si O O Si O O O Si O O O O O Si Si O O Si O O O O O Si Si O O O O O O Si Si O Si O O O Si Si O O Si O O Si O O Hf Hf O O O O O O O O O Hf Hf O Hf O Hf Hf Hf Hf O O Hf O Hf O O O O O O O O Hf Hf O Hf Hf Hf O O O Hf O O O O O O Hf O Hf O O O O O O Hf Hf O O O Hf O O O O Hf Hf O O Be O O O O Nb O Nb O Nb Nb Nb O Be O O O O O O Nb O O", "tags": "1011000011011110101110010000111011011111000100010111010000001110010100101121121211222112121112222122121112122222112222212112111112122121111222121111111111111111111111111", "positions_angstrom": [[3.117, 8.166, 10.007], [8.443, 6.073, 7.66], [5.952, 4.101, 11.461], [1.399, 2.039, 15.5], [9.724, 2.888, 8.141], [2.887, 0.908, 7.846], [4.263, 3.494, 6.813], [10.034, 6.24, 5.65], [0.802, 9.305, 9.94], [2.547, 9.782, 11.989], [4.219, 4.968, 6.147], [1.221, 7.461, 11.74], [3.539, 1.783, 9.063], [4.482, 6.04, 10.534], [8.915, 5.284, 16.621], [7.697, 0.242, 5.671], [3.905, 10.413, 12.647], [8.454, 5.959, 6.027], [7.14, 1.238, 11.039], [2.788, 2.492, 11.792], [4.596, 4.952, 11.72], [3.634, 6.554, 8.008], [2.22, 6.694, 5.844], [9.746, 1.529, 11.867], [1.938, 1.7, 6.759], [7.77, 4.581, 5.436], [6.352, 8.117, 5.93], [4.83, 7.526, 5.786], [7.659, 5.297, 9.896], [5.93, 0.273, 10.541], [8.477, 3.466, 11.443], [3.028, 2.708, 6.057], [8.915, 8.839, 8.837], [9.013, 5.614, 9.078], [8.655, 2.882, 6.954], [9.101, 1.934, 9.317], [1.943, 9.842, 15.717], [4.655, 5.543, 13.221], [2.481, 1.95, 10.288], [8.567, 1.907, 10.833], [7.491, 9.409, 8.314], [9.236, 10.458, 5.227], [0.541, 7.594, 7.745], [1.926, 8.716, 10.961], [6.641, 9.567, 5.198], [3.904, 3.24, 8.406], [10.012, 4.357, 8.776], [6.619, 9.677, 9.62], [6.643, 8.289, 7.513], [3.311, 6.614, 9.575], [7.423, 4.756, 11.396], [5.213, 10.023, 11.773], [7.672, 0.173, 7.305], [7.78, 5.703, 12.579], [0.144, 10.117, 7.512], [0.609, 8.67, 5.344], [5.844, 3.1, 6.642], [0.024, 8.908, 8.593], [0.727, 7.261, 6.144], [7.322, 1.73, 5.119], [0.725, 6.148, 10.912], [3.823, 1.532, 12.553], [1.941, 5.789, 9.894], [1.306, 0.767, 5.587], [0.179, 10.134, 5.882], [3.497, 10.194, 15.695], [0.671, 2.4, 7.56], [0.314, 4.903, 11.871], [3.73, 6.478, 6.411], [7.495, 7.1, 5.384], [4.876, 1.115, 9.656], [7.357, 3.101, 6.025], [10.425, 5.338, 20.278], [2.347, 8.795, 20.052], [7.486, 7.099, 23.453], [5.91, 7.711, 16.16], [2.958, 7.061, 18.333], [8.634, 1.85, 23.881], [7.848, 3.392, 18.034], [8.96, 3.601, 22.068], [5.204, 3.528, 18.187], [5.11, 8.891, 20.279], [3.383, 5.346, 23.879], [0.986, 3.597, 21.875], [0.947, 8.849, 23.834], [1.355, 0.106, 19.762], [1.338, 3.578, 19.777], [8.635, 8.848, 23.881], [6.509, 3.559, 19.695], [6.234, 3.602, 21.868], [6.695, 7.057, 19.841], [0.34, 0.509, 15.968], [3.902, 1.826, 18.448], [7.486, 3.599, 23.455], [3.389, 8.853, 23.877], [6.193, 8.851, 23.822], [4.825, 8.852, 22.348], [6.618, 6.251, 14.95], [10.077, 8.85, 22.359], [3.388, 1.85, 23.877], [4.317, 9.011, 16.511], [3.705, 3.599, 22.06], [5.578, 7.334, 18.219], [9.178, 1.825, 16.487], [9.932, 9.017, 16.714], [3.71, 7.1, 22.068], [6.496, 3.52, 15.145], [4.825, 1.851, 22.348], [7.489, 0.098, 23.454], [0.944, 1.851, 23.836], [10.077, 1.85, 22.36], [2.239, 3.598, 23.458], [3.926, 8.816, 18.648], [4.565, 5.816, 16.414], [8.958, 7.103, 22.063], [6.189, 5.35, 23.825], [2.239, 7.099, 23.459], [6.236, 7.098, 21.866], [0.988, 7.102, 21.874], [7.725, 5.213, 19.787], [3.709, 0.102, 22.061], [8.487, 7.157, 18.814], [2.445, 1.86, 19.964], [2.244, 0.099, 23.46], [2.486, 5.264, 19.994], [3.922, 5.23, 18.422], [7.615, 1.809, 20.035], [10.398, 1.832, 20.263], [5.108, 1.835, 20.2], [0.941, 5.354, 23.826], [3.669, 3.577, 15.042], [8.631, 5.352, 23.878], [4.822, 5.349, 22.35], [9.186, 1.887, 18.585], [6.193, 1.852, 23.821], [10.398, 3.633, 18.363], [0.218, 0.48, 18.111], [8.29, 3.517, 15.968], [7.615, 8.416, 16.911], [8.962, 0.099, 22.068], [0.987, 0.098, 21.879], [6.236, 0.099, 21.868], [1.398, 6.978, 19.75], [10.073, 5.353, 22.354], [8.953, 7.379, 14.24], [10.313, 8.909, 19.948], [2.859, 2.357, 15.547], [9.456, 3.532, 14.234], [7.548, 8.964, 20.034], [8.125, 0.094, 18.397], [4.066, 10.014, 14.174], [8.542, 8.901, 15.129], [5.18, 5.365, 20.104], [10.257, 3.251, 12.656], [9.527, 10.374, 14.533], [9.359, 5.378, 18.449], [5.063, 4.739, 14.929], [6.579, 0.12, 19.805], [1.481, 2.572, 12.736], [7.773, 6.421, 13.901], [5.428, 0.133, 18.373], [2.87, 0.026, 18.367], [0.275, 6.58, 18.129], [3.801, 1.235, 16.26], [3.332, 3.979, 11.64], [6.727, 8.978, 14.711], [9.096, 8.933, 18.388], [2.732, 3.566, 18.135], [9.922, 6.567, 10.026]]}, "structure_after_r2SCAN": {"cell_angstrom": [10.5, 10.5, 29.0], "elements": "O O O O Si O Si O O O O O Si O O Si Si Si O Si Si O O O Si O Si O O Si O O O Si O O O O O Si Si O O Si O O O O O Si Si O O O O O O Si Si O Si O O O Si Si O O Si O O Si O O Hf Hf O O O O O O O O O Hf Hf O Hf O Hf Hf Hf Hf O O Hf O Hf O O O O O O O O Hf Hf O Hf Hf Hf O O O Hf O O O O O O Hf O Hf O O O O O O Hf Hf O O O Hf O O O O Hf Hf O O Be O O O O Nb O Nb O Nb Nb Nb O Be O O O O O O Nb O O", "tags": "1011000011011110101110010000111011011111000100010111010000001110010100101121121211222112121112222122121112122222112222212112111112122121111222121111111111111111111111111", "positions_angstrom": [[3.119, 8.173, 10.01], [8.443, 6.073, 7.66], [5.977, 4.123, 11.467], [1.579, 2.044, 15.513], [9.724, 2.888, 8.141], [2.887, 0.908, 7.846], [4.263, 3.494, 6.813], [10.034, 6.24, 5.65], [0.806, 9.305, 9.94], [2.565, 9.783, 12.007], [4.219, 4.968, 6.147], [1.232, 7.468, 11.742], [3.542, 1.784, 9.062], [4.489, 6.049, 10.542], [9.099, 5.231, 16.712], [7.697, 0.242, 5.671], [3.926, 10.421, 12.659], [8.454, 5.959, 6.027], [7.136, 1.261, 11.041], [2.805, 2.502, 11.794], [4.62, 4.969, 11.739], [3.634, 6.554, 8.008], [2.22, 6.694, 5.844], [9.737, 1.536, 11.886], [1.938, 1.7, 6.759], [7.77, 4.581, 5.436], [6.352, 8.117, 5.93], [4.83, 7.526, 5.786], [7.672, 5.302, 9.89], [5.936, 0.286, 10.538], [8.484, 3.48, 11.454], [3.028, 2.708, 6.057], [8.915, 8.833, 8.829], [9.024, 5.619, 9.075], [8.655, 2.882, 6.954], [9.106, 1.95, 9.329], [2.107, 9.833, 15.816], [4.71, 5.557, 13.238], [2.494, 1.957, 10.29], [8.57, 1.924, 10.848], [7.491, 9.409, 8.314], [9.236, 10.458, 5.227], [0.541, 7.594, 7.745], [1.932, 8.726, 10.97], [6.641, 9.567, 5.198], [3.904, 3.24, 8.406], [10.012, 4.357, 8.776], [6.631, 9.69, 9.621], [6.643, 8.289, 7.513], [3.319, 6.621, 9.579], [7.446, 4.78, 11.396], [5.218, 10.028, 11.762], [7.672, 0.173, 7.305], [7.827, 5.745, 12.557], [0.144, 10.117, 7.512], [0.609, 8.67, 5.344], [5.844, 3.1, 6.642], [0.024, 8.908, 8.593], [0.727, 7.261, 6.144], [7.322, 1.73, 5.119], [0.731, 6.156, 10.915], [3.837, 1.538, 12.551], [1.951, 5.794, 9.9], [1.306, 0.767, 5.587], [0.179, 10.134, 5.882], [3.653, 10.197, 15.743], [0.671, 2.4, 7.56], [0.318, 4.914, 11.868], [3.73, 6.478, 6.411], [7.495, 7.1, 5.384], [4.887, 1.121, 9.638], [7.357, 3.101, 6.025], [10.681, 5.342, 20.322], [2.594, 8.785, 20.121], [7.763, 7.076, 23.509], [6.093, 7.748, 16.189], [3.167, 7.051, 18.386], [8.911, 1.826, 23.937], [7.988, 3.281, 18.082], [9.237, 3.578, 22.124], [5.399, 3.518, 18.263], [5.36, 8.858, 20.325], [3.66, 5.322, 23.934], [1.263, 3.573, 21.931], [1.224, 8.826, 23.889], [1.587, 0.097, 19.804], [1.57, 3.558, 19.82], [8.912, 8.824, 23.937], [6.74, 3.524, 19.745], [6.511, 3.578, 21.924], [6.899, 7.043, 19.88], [0.512, 0.526, 15.996], [4.127, 1.812, 18.507], [7.763, 3.576, 23.51], [3.666, 8.83, 23.933], [6.47, 8.828, 23.878], [5.102, 8.828, 22.404], [6.718, 6.313, 14.92], [10.354, 8.827, 22.415], [3.665, 1.827, 23.933], [4.499, 9.03, 16.551], [3.982, 3.576, 22.116], [5.783, 7.329, 18.252], [9.386, 1.826, 16.54], [10.118, 9.022, 16.722], [3.987, 7.077, 22.124], [6.637, 3.577, 15.211], [5.102, 1.828, 22.403], [7.766, 0.075, 23.51], [1.221, 1.828, 23.892], [10.354, 1.827, 22.416], [2.516, 3.575, 23.514], [4.149, 8.8, 18.705], [4.735, 5.802, 16.467], [9.235, 7.079, 22.119], [6.466, 5.327, 23.881], [2.516, 7.076, 23.514], [6.513, 7.075, 21.922], [1.265, 7.079, 21.93], [7.974, 5.177, 19.816], [3.986, 0.079, 22.117], [8.659, 7.145, 18.833], [2.695, 1.852, 20.018], [2.52, 0.076, 23.515], [2.724, 5.246, 20.04], [4.138, 5.214, 18.474], [7.873, 1.77, 20.119], [10.654, 1.806, 20.311], [5.365, 1.807, 20.249], [1.218, 5.331, 23.882], [3.834, 3.572, 15.079], [8.908, 5.329, 23.933], [5.099, 5.326, 22.406], [9.412, 1.859, 18.638], [6.47, 1.829, 23.877], [10.578, 3.631, 18.446], [0.453, 0.479, 18.146], [8.426, 3.491, 16.049], [7.818, 8.392, 16.927], [9.238, 0.076, 22.124], [1.264, 0.075, 21.934], [6.513, 0.076, 21.924], [1.639, 6.981, 19.803], [10.35, 5.33, 22.409], [9.053, 7.424, 14.198], [10.554, 8.896, 19.966], [3.034, 2.361, 15.613], [9.536, 3.536, 14.271], [7.798, 8.94, 20.091], [8.355, 0.064, 18.438], [4.14, 10.036, 14.188], [8.698, 8.93, 15.144], [5.432, 5.36, 20.151], [10.27, 3.263, 12.663], [9.704, 10.389, 14.549], [9.592, 5.399, 18.52], [5.192, 4.766, 14.952], [6.828, 0.095, 19.855], [1.493, 2.582, 12.727], [7.855, 6.489, 13.865], [5.67, 0.114, 18.423], [3.102, 0.01, 18.433], [0.464, 6.653, 18.193], [3.977, 1.232, 16.312], [3.367, 3.982, 11.651], [6.87, 9.069, 14.78], [9.322, 8.899, 18.408], [2.929, 3.551, 18.166], [9.936, 6.579, 10.014]]}, "run_times": ["melt and quench of 2 cells with the learned potential PET-MAD, 64 runs (169 atoms): 3,645 to 6,798 s each on 4 vCPUs (AMD EPYC).", "r²SCAN relaxation, 128 runs (169 atoms): 113 to 1,267 s each on 16 vCPUs (AMD EPYC, Intel Xeon).", "HSE06 single point, 4 runs (169 atoms): 490 to 841 s each on 16 vCPUs (AMD EPYC, Intel Xeon)."]}